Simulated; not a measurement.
{"formula": "AgCrO2", "space_group": "R-3m", "property": "lattice thermal conductivity", "of": {"temperature_K": 600}, "method": {"name": "the phonons' Boltzmann equation with three-phonon, four-phonon and isotope scattering but none by spins, and wave-like tunnelling between branches, on forces from r²SCAN+U", "program": "The DFT code, phono3py 4.13 and FourPhonon 1.3, with our own scripts for the force constants", "known_error": "In our test of r²SCAN near 300 K on 44 crystals that are bonded in three dimensions, it lay typically 13% above single crystals' measured values and 50% above polycrystals', and one in ten was off by a factor of 2. None of those was a metal or a magnet, or held hydrogen."}, "notes": ["The crystal is taken as perfectly ordered, and any mixing of its elements on one kind of site, as in a solid solution, would usually lower the conductivity, and greatly if their masses differ widely.", "The conductivity is a mean over directions, for the perfect lattice as it is at 0 K, whether or not that survives to this temperature.", "The force constants were fitted to the forces in 78 randomly displaced supercells, with Born charges found by perturbation theory with PBEsol+U, on the crystal as relaxed in that, with a U of 2.8 eV on Cr.", "The forces are those of the antiferromagnetic state that was calculated, at 0 K. Heat that the spins carry is left out, and so is their scattering of phonons. That scattering would lower the lattice's part, above all where the spins are disordered. In our test at 300 K, MnF₂, MnO and MnTe, and NiO and Fe₂O₃ with a U, came out at 0.7 to 1.4 times their measured conductivities, but Cr₂O₃ at 3.4 times.", "The strongest bonds set the cubic forces' share, which says little of a loosely held atom.", "The carriers' medians are weighted by the heat that each mode carries, and that of the free path needn't be the product of the other two. These medians follow whichever modes still carry the heat, so more scattering can raise them.", "Branches are counted from the lowest at each wavevector.", "The phonons' mesh has 3,969 wavevectors, and a listed mode's share of the heat is that of all its equivalent wavevectors together. The modes nearest Γ also stand for the longer waves that the mesh misses, so their shares, and those of the lowest frequencies, depend on the mesh. The four-phonon rates are sampled at random, so the lifetime and share of a mode that is scattered mostly that way can be far off.", "Tunnelling between branches is in the conductivity, and is left out of the shares of the heat and of the medians.", "The grains' walls are taken to scatter every phonon. The values by axis within one grain have the bulk crystal's tunnelling.", "The heat capacity and the diffusivity too are the vibrations' alone.", "Wavevectors q are in the reciprocal axes of the conventional cell.", "The remaining notes are on the crystal's structure and ground state.", "In our tests on oxides, the gap in r²SCAN with a U missed measured ones by 0.5 eV on average, and was about as often too wide as too narrow.", "r²SCAN+U can choose the wrong magnetic order, or give one to a crystal that really has none."], "caution": "Some of these results are doubtful; see the notes after them.", "values": {"conductivity_W_per_m_K": 22, "conductivity_by_axis_W_per_m_K": {"a": 24, "b": 24, "c": 17}, "isotopically_pure_conductivity_W_per_m_K": 22, "conductivity_in_100_nm_grains_W_per_m_K": 16, "conductivity_by_axis_within_one_100_nm_grain_W_per_m_K": {"a": 19, "b": 19, "c": 11}, "frequency_below_which_heat_is_carried_in_100_nm_grains_cm-1": {"50%": 176, "90%": 339}, "percent_of_heat_by_the_lowest_three_branches_in_100_nm_grains": 31, "lattice_thermal_diffusivity_mm2_per_s": 6.8, "isochoric_heat_capacity_MJ_per_m3_K": 3.2, "heat_carriers": {"median_free_path_nm": 22, "median_speed_km_per_s": 4.4, "median_lifetime_ps": 4.5, "percent_of_heat_capacity_that_carries_half_the_heat": 4.9}, "frequency_below_which_heat_is_carried_cm-1": {"50%": 148, "90%": 327}, "percent_of_heat_by_frequency_cm-1": {"0 to 50": 15, "50 to 100": 16, "100 to 150": 20, "150 to 200": 14, "200 to 250": 12, "250 to 300": 11, "300 to 350": 7, "350 to 400": 3, "over 400": 4}, "percent_of_heat_by_branch": {"1": 12, "2": 8, "3": 19, "4": 23, "5": 24, "6": 11, "7 to 12": 4}, "modes_that_carry_the_most_heat": [{"branch": 1, "at": "q = (1/21, 0, 0)", "equivalent_wavevectors": 6, "frequency_cm-1": 10, "speed_km_per_s": 1.7, "lifetime_ps": 510, "percent_of_heat": 1.7}, {"branch": 3, "at": "q = (0, 0, 1/3)", "equivalent_wavevectors": 2, "frequency_cm-1": 48, "speed_km_per_s": 7.9, "lifetime_ps": 53, "percent_of_heat": 1.3}, {"branch": 3, "at": "q = (0, 1/21, 1/3)", "equivalent_wavevectors": 6, "frequency_cm-1": 51, "speed_km_per_s": 6.6, "lifetime_ps": 26, "percent_of_heat": 1.1}, {"branch": 3, "at": "q = (1/21, 0, 1/3)", "equivalent_wavevectors": 6, "frequency_cm-1": 51, "speed_km_per_s": 6.7, "lifetime_ps": 23, "percent_of_heat": 1.0}, {"branch": 4, "at": "q = (1/21, 1/21, 4/3)", "equivalent_wavevectors": 12, "frequency_cm-1": 96, "speed_km_per_s": 6.8, "lifetime_ps": 14, "percent_of_heat": 0.9}, {"branch": 2, "at": "q = (0, 0, 1/3)", "equivalent_wavevectors": 2, "frequency_cm-1": 9, "speed_km_per_s": 1.6, "lifetime_ps": 850, "percent_of_heat": 0.9}, {"branch": 1, "at": "q = (0, 0, 1/3)", "equivalent_wavevectors": 2, "frequency_cm-1": 9, "speed_km_per_s": 1.6, "lifetime_ps": 850, "percent_of_heat": 0.9}, {"branch": 2, "at": "q = (1/21, 1/21, 1/3)", "equivalent_wavevectors": 12, "frequency_cm-1": 43, "speed_km_per_s": 4.3, "lifetime_ps": 28, "percent_of_heat": 0.8}], "heat_capacity_weighted_anharmonic_linewidth_percent_of_frequency": 1.6, "cubic_forces_at_classical_thermal_displacements_percent_of_harmonic": 22, "four_phonon_percent_of_heat_carrying_phonons_scattering": 19, "tunnelling_percent_of_conductivity": 1}, "structure": {"cell": {"a": 2.996, "c": 18.548}, "sites": [["Ag", "3a", 0, 0, 0], ["Cr", "3b", 0, 0, 0.5], ["O", "6c", 0, 0, 0.1131]], "relaxed_in": "r²SCAN+U (U = 1 eV on Cr)", "starting_structure": "a measured one from the Crystallography Open Database"}, "ground_state": {"method": "r²SCAN+U", "program": "dft", "energy_above_hull_meV_per_atom": 0, "magnetic_order": "antiferromagnetic"}, "notes_on_the_results": {"notes": ["The conductivity would be 55% higher without four-phonon scattering, and 5% lower in the relaxation-time approximation. The rise without four-phonon scattering is more than those collisions' share suggests, partly since it rests on modes with little other scattering, which are sampled coarsely.", "Our own correction for the longest sound waves, which phono3py's mesh samples poorly, gives 4% of the conductivity.", "By the fitted force constants, the lowest optical mode at Γ is 89 cm⁻¹, moving the atoms mostly perpendicular to c, with 44% of its kinetic energy on Ag, 38% on Cr and 18% on O; and the lowest mode of the waves that double the cell, at q = (0, 0, 3/2), is 40 cm⁻¹, moving the atoms mostly perpendicular to c, with 63% of its kinetic energy on Cr and 37% on O. Under 40 cm⁻¹ the fit can be off by tens of cm⁻¹, and can hide a weak instability.", "A separate calculation of its harmonic spectrum, by frozen waves, found no imaginary mode at its own wavevectors."]}, "run_times": {"this_property": ["Drawing of randomly displaced supercells: 1 s on 4 vCPUs (AMD EPYC).", "r²SCAN+U single point, 74 runs (spin-polarised): from 15 s (24 atoms, 8 k-points) to 45 s (40 atoms, 6 k-points) on 4 vCPUs (AMD EPYC), summing to 31 min.", "r²SCAN+U single point, 8 runs (spin-polarised): from 12 s (32 atoms, 12 k-points) to 34 s (40 atoms, 24 k-points) on 16 vCPUs (AMD EPYC), summing to 2.5 min.", "PBEsol+U single point, 2 runs (8 atoms, spin-polarised): 8 s (400 k-points) and 9 s (121 k-points) on 4 vCPUs (AMD EPYC).", "PBEsol+U relaxation (8 atoms, 121 k-points, spin-polarised, 5 steps): 14 s on 4 vCPUs (AMD EPYC).", "PBEsol+U single point with band energies, 3 runs (8 atoms, 400 k-points, spin-polarised): from 8 s (bands at 15 k-points) to 16 s (bands at 90 k-points) on 4 vCPUs (AMD EPYC), summing to 37 s.", "PBEsol+U DFPT permittivity and Born charges with their ground state (8 atoms, 196 k-points, 448-point k-mesh for the field's response in a reduced basis, 1,600-point k-mesh for the sum of the electric susceptibility, spin-polarised): 3.6 min on 16 vCPUs (AMD EPYC).", "phono3py and FourPhonon, phonon Boltzmann transport with three-phonon scattering and randomly sampled four-phonon processes, after a fit of force constants to given forces (4 atoms, 3,969 three-phonon q-points): 5.8 min on 16 vCPUs (Intel Xeon).", "Together these used 5.3 vCPU-hours."]}}